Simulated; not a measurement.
{"series": "cyclo[CCCHCHCH]* → cyclo[CCCCHCH]* + H*, on the clean faces of conductors", "what_changes": "the face", "about": "These values are gathered from the members' own records, and the series may have further members that aren't given here. A pair of members is compared in the methods that have both. The methods disagree on it if two put it in opposite orders, each by more than any stated margin, and it's otherwise too close to tell if one is within that margin. Signs are counted likewise. A percentage is null where the mean size is within the margin. Agreement between methods doesn't show that they're right.", "quantities": [{"quantity": "the reaction's energy, in eV", "methods_and_checks": ["Plane-wave PAW DFT. rev-vdW-DF2 made the structures and vibrations, from starts that learned potentials proposed, and r²SCAN+rVV10, optB88-vdW and RPBE are single points on those structures. optB88-vdW is close kin to rev-vdW-DF2, so their agreement shows little, and RPBE has no dispersion, so it binds large fragments too weakly. A star marks what is adsorbed. Each fragment is alone in its cell on a clean face, where a film that grows is crowded and rough. Energies are electronic, with no zero-point energy unless they say so. Against 9 binding energies of H, O and small molecules on Ru, Rh and Ir, derived from measurements, the mean absolute error was 0.33 eV (29% of the mean size) in rev-vdW-DF2, 0.49 (43%) in r²SCAN+rVV10, 0.33 (29%) in optB88-vdW and 0.29 (25%) in RPBE. In rev-vdW-DF2, all of them were too strong. RPBE's error is mostly that of NH₃ and two alkanes, which it binds too weakly or not at all. In rev-vdW-DF2, 7 differences between them of over 0.2 eV (0.61 on average) were 25% off, and 100% had the right sign. So rev-vdW-DF2 missed our pass mark (0.2 eV and 25%, with differences under 50% off and 85% right in sign). Trends between faces are barely tested. No measured case had a halogen, a precursor or a large ligand, or was on Mo or a compound."], "members": [{"member": "IrAl(110)", "rev-vdW-DF2": 1.17, "r²SCAN+rVV10": 1.16, "optB88-vdW": 1.35, "RPBE": 1.49}, {"member": "RuAl(100)", "rev-vdW-DF2": 1.35, "r²SCAN+rVV10": 1.64, "optB88-vdW": 1.27, "RPBE": 1.34}, {"member": "ScSi(010)", "rev-vdW-DF2": 0.27, "r²SCAN+rVV10": 0.25, "optB88-vdW": 0.2, "RPBE": 0.27}, {"member": "Ti₅Si₃(0001)", "note": "cyclo[CCCHCHCH]* has no spin in r²SCAN+rVV10, which would make the slab a stronger magnet. Its energy includes rev-vdW-DF2's change with spin less the clean slab's, of -0.01 eV. cyclo[CCCHCHCH]* had the program's warning on its electronic state: unconfirmed state. cyclo[CCCCHCH]* has no spin in r²SCAN+rVV10, which would make the slab a stronger magnet. Its energy includes rev-vdW-DF2's change with spin less the clean slab's, of 0.00 eV. cyclo[CCCCHCH]* had the program's warning on its electronic state: unconfirmed state. H* has no spin in r²SCAN+rVV10, which would make the slab a stronger magnet. Its energy includes rev-vdW-DF2's change with spin less the clean slab's, of -0.03 eV. H* had the program's warning on its electronic state: changed order, unconfirmed state.", "rev-vdW-DF2": -0.99, "r²SCAN+rVV10": -1.05, "optB88-vdW": -0.93, "RPBE": -0.78}], "agreement": {"margin": 0.05, "all methods but RPBE": {"on_each_member's_sign": {"agree": 4, "disagree": 0}, "on_each_pair's_order": {"agree": 5, "disagree": 1}}, "all methods": {"on_each_member's_sign": {"agree": 4, "disagree": 0}, "on_each_pair's_order": {"agree": 5, "disagree": 1}}, "r²SCAN+rVV10 against rev-vdW-DF2": {"on_each_member's_sign": {"agree": 4, "disagree": 0}, "on_each_pair's_order": {"agree": 6, "disagree": 0}, "mean_difference": 0.05, "mean_absolute_difference_as_percent_of_the_mean_size": 10.1, "mean_absolute_difference_in_changes_between_members_as_percent_of_their_mean_size": 13.4}, "optB88-vdW against rev-vdW-DF2": {"on_each_member's_sign": {"agree": 4, "disagree": 0}, "on_each_pair's_order": {"agree": 5, "disagree": 1}, "mean_difference": 0.0225, "mean_absolute_difference_as_percent_of_the_mean_size": 10.3, "mean_absolute_difference_in_changes_between_members_as_percent_of_their_mean_size": 11.5}, "RPBE against rev-vdW-DF2": {"on_each_member's_sign": {"agree": 4, "disagree": 0}, "on_each_pair's_order": {"agree": 5, "disagree": 1}, "mean_difference": 0.13, "mean_absolute_difference_as_percent_of_the_mean_size": 14.3, "mean_absolute_difference_in_changes_between_members_as_percent_of_their_mean_size": 15.2}}}, {"quantity": "the barrier, as the rise from the reactants to the highest of them, the top and the products, in eV", "methods_and_checks": ["Plane-wave PAW DFT. rev-vdW-DF2 made the structures and vibrations, from starts that learned potentials proposed, and r²SCAN+rVV10, optB88-vdW and RPBE are single points on those structures. optB88-vdW is close kin to rev-vdW-DF2, so their agreement shows little, and RPBE has no dispersion, so it binds large fragments too weakly. A star marks what is adsorbed. Each fragment is alone in its cell on a clean face, where a film that grows is crowded and rough. Energies are electronic, with no zero-point energy unless they say so. Against 15 barriers of small molecules on Ru, Rh, Ir and NiAl, derived from measurements (three are those of functionals that match molecular beams, one of them RPBE), the mean absolute error was 0.41 eV (46% of the mean size) in rev-vdW-DF2, 0.50 (55%) in r²SCAN+rVV10, 0.35 (39%) in optB88-vdW and 0.16 (18%) in RPBE. On average rev-vdW-DF2 put the 7 from the gas 0.56 eV (77%) too low, the 5 splittings on the surface 0.29 eV (31%) too low and the 3 recombinations 0.28 eV (22%) too high. In rev-vdW-DF2, 29 differences between them of over 0.2 eV (0.87 on average) were 58% off, and 86% had the right sign. So rev-vdW-DF2 missed our pass mark (0.2 eV and 25%, with differences under 50% off and 85% right in sign). RPBE met it. Trends between faces are barely tested. No measured case had a halogen, a precursor or a large ligand, or was on Mo or a silicide."], "members": [{"member": "IrAl(110)", "rev-vdW-DF2": 1.61, "r²SCAN+rVV10": 1.59, "optB88-vdW": 1.82, "RPBE": 1.93}, {"member": "RuAl(100)", "rev-vdW-DF2": 2.23, "r²SCAN+rVV10": 2.29, "optB88-vdW": 2.37, "RPBE": 2.21}, {"member": "ScSi(010)", "rev-vdW-DF2": 1.38, "r²SCAN+rVV10": 1.43, "optB88-vdW": 1.38, "RPBE": 1.43}, {"member": "Ti₅Si₃(0001)", "note": "cyclo[CCCHCHCH]* has no spin in r²SCAN+rVV10, which would make the slab a stronger magnet. Its energy includes rev-vdW-DF2's change with spin less the clean slab's, of -0.01 eV. cyclo[CCCHCHCH]* had the program's warning on its electronic state: unconfirmed state. cyclo[CCCCHCH]* has no spin in r²SCAN+rVV10, which would make the slab a stronger magnet. Its energy includes rev-vdW-DF2's change with spin less the clean slab's, of 0.00 eV. cyclo[CCCCHCH]* had the program's warning on its electronic state: unconfirmed state. H* has no spin in r²SCAN+rVV10, which would make the slab a stronger magnet. Its energy includes rev-vdW-DF2's change with spin less the clean slab's, of -0.03 eV. H* had the program's warning on its electronic state: changed order, unconfirmed state. The top has no spin in r²SCAN+rVV10, which would make the slab a stronger magnet. Its energy includes rev-vdW-DF2's change with spin less the clean slab's, of -0.01 eV. The top had the program's warning on its electronic state: unconfirmed state.", "rev-vdW-DF2": 1.29, "r²SCAN+rVV10": 1.36, "optB88-vdW": 1.37, "RPBE": 1.44}], "agreement": {"margin": 0.05, "all methods but RPBE": {"on_each_member's_sign": {"agree": 4, "disagree": 0}, "on_each_pair's_order": {"agree": 5, "disagree": 0, "too_close_to_tell": 1}}, "all methods": {"on_each_member's_sign": {"agree": 4, "disagree": 0}, "on_each_pair's_order": {"agree": 5, "disagree": 0, "too_close_to_tell": 1}}, "r²SCAN+rVV10 against rev-vdW-DF2": {"on_each_member's_sign": {"agree": 4, "disagree": 0}, "on_each_pair's_order": {"agree": 6, "disagree": 0}, "mean_difference": 0.04, "mean_absolute_difference_as_percent_of_the_mean_size": 3.1, "mean_absolute_difference_in_changes_between_members_as_percent_of_their_mean_size": 9.2}, "optB88-vdW against rev-vdW-DF2": {"on_each_member's_sign": {"agree": 4, "disagree": 0}, "on_each_pair's_order": {"agree": 5, "disagree": 0, "too_close_to_tell": 1}, "mean_difference": 0.108, "mean_absolute_difference_as_percent_of_the_mean_size": 6.6, "mean_absolute_difference_in_changes_between_members_as_percent_of_their_mean_size": 22.6}, "RPBE against rev-vdW-DF2": {"on_each_member's_sign": {"agree": 4, "disagree": 0}, "on_each_pair's_order": {"agree": 5, "disagree": 0, "too_close_to_tell": 1}, "mean_difference": 0.125, "mean_absolute_difference_as_percent_of_the_mean_size": 8.3, "mean_absolute_difference_in_changes_between_members_as_percent_of_their_mean_size": 36.7}}}]}